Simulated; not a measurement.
{"formula": "BaPdCu5P2", "space_group": "P4/mmm", "property": "electric field gradients and quadrupole couplings", "method": {"name": "r²SCAN", "program": "dft", "known_error": "In our tests on 74 crystals, 83 quadrupole couplings of various elements lay typically 10% from the measured ones, and within 25% four times in five, though small ones can be far off."}, "notes": ["The gradients are for atoms at rest. Vzz is the tensor's principal value of largest size. A coupling is the size of eQVzz/h, for the isotope's tabulated quadrupole moment Q (Stone, IAEA, INDC(NDS)-0833, 2021). A site's number counts its element's sites in the structure's order."], "caution": "Some of these results are doubtful; see the notes after them.", "values": {"sites": {"Ba": {"Vzz_1e21_V_per_m2": -4.38, "asymmetry": 0.0, "isotope": "137Ba", "quadrupole_coupling_size_MHz": 25.0, "highest_NQR_line_MHz": 12.5}, "Pd": {"Vzz_1e21_V_per_m2": null}, "Cu1": {"Vzz_1e21_V_per_m2": 0.45, "asymmetry": 0.0, "Vzz_axis": "along c (towards a neighbouring P)", "isotope": "63Cu", "quadrupole_coupling_size_MHz": 2.39, "highest_NQR_line_MHz": 1.19}, "Cu2": {"Vzz_1e21_V_per_m2": -2.47, "asymmetry": 0.65, "Vzz_axis": "at right angles to c", "isotope": "63Cu", "quadrupole_coupling_size_MHz": 13.1, "highest_NQR_line_MHz": 7.02}, "P": {"Vzz_1e21_V_per_m2": 3.46, "asymmetry": 0.0}}}, "structure": {"cell": {"a": 4.165, "c": 8.604}, "sites": [["Ba", "1a", 0, 0, 0], ["Pd", "1b", 0, 0, 0.5], ["Cu", "1d", 0.5, 0.5, 0.5], ["Cu", "4i", 0, 0.5, 0.3229], ["P", "2h", 0.5, 0.5, 0.215]], "relaxed_in": "r²SCAN", "starting_structure": "a calculated one, made by putting other elements into a structure from the Materials Project or the Crystallography Open Database and relaxing it with the learned potential PET-OMat"}, "ground_state": {"method": "r²SCAN", "program": "dft", "energy_above_hull_meV_per_atom": 37, "magnetic_order": "none"}, "notes_on_the_results": {"notes": ["In 10²¹ V/m², Vzz comes out as +2.66 (asymmetry 0.00) at Pd. That isn't given as a value, since it's what is left of large parts that cancel, on which our codes have disagreed.", "By Löwdin's projections, Cu1's d orbitals hold 9.75 electrons, and dxy + dx²−y² − (dxz + dyz)/2 − dz² is +0.09, with z along the axis of Vzz; Cu2's d orbitals hold 9.75 electrons, and dxy + dx²−y² − (dxz + dyz)/2 − dz² is +0.08, with z along the axis of Vzz. These counts move charge from anions to cations, so they compare only between sites with like neighbours, and to about 0.03 electron. A positive imbalance makes Vzz more positive, but uneven p orbitals, which aren't counted, often outweigh it.", "At Ba and P, a coarser mesh of k-points may change the gradient by up to a quarter, or by 0.04 × 10²¹ V/m² where it is small."]}, "run_times": {"this_property": ["r²SCAN single point with electric field gradients (9 atoms, 2,700 k-points): 17 s on 16 vCPUs (AMD EPYC).", "r²SCAN single point with electric field gradients (9 atoms, 1,210 k-points): 33 s on 4 vCPUs (Intel Xeon).", "r²SCAN single point (9 atoms, 576 k-points): 31 s on 4 vCPUs (AMD EPYC).", "Together these used 8.8 vCPU-minutes."]}}